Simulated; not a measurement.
{"formula": "Mg2VO3(PO4)", "space_group": "Cm", "property": "elastic stiffness", "method": {"name": "r²SCAN, from the stresses under strains of about 1% with the atoms relaxed, at 0 K", "program": "dft", "known_error": "In our tests of r²SCAN on semiconductors and insulators without moments, the bulk modulus was typically 6% from the measured one (167 crystals), and the shear modulus 4%, mostly too high (57)."}, "notes": ["The constants are the independent ones, in Voigt's notation, with x along a and y in the plane of a and b.", "The first three moduli are a polycrystal's, as Hill's means of Reuss's and Voigt's bounds, and they give the sound speeds and the Debye temperature. The hydrostatic bulk modulus is a single crystal's, in the limit of zero pressure. The minimum conductivity is Cahill's estimate of what vibrations alone would carry in the same solid fully disordered, at high temperature, and isn't the crystal's.", "An elastically stable crystal can still have unstable vibrations.", "The remaining notes are on the crystal's structure and ground state.", "In our tests on thirteen oxides of pentavalent V, the gap in r²SCAN was from 13% narrower than the measured one to 30% wider, and more often wider."], "values": {"bulk_modulus_GPa": 114, "shear_modulus_GPa": 52.8, "young_modulus_GPa": 137, "poisson_ratio": 0.3, "elastically_stable": true, "elastic_constants_GPa": {"C11": 152, "C12": 73.7, "C13": 89.8, "C22": 177, "C23": 101, "C33": 205, "C44": 82.3, "C55": 56.7, "C66": 46.0, "C15": 18.7, "C25": 12.3, "C35": 4.7, "C46": 1.8}, "density_g_per_cm3": 3.24, "hydrostatic_bulk_modulus_GPa": 111, "bulk_modulus_bounds_GPa": [111, 118], "shear_modulus_bounds_GPa": [50.7, 55.0], "universal_anisotropy_index": 0.49, "bulk_over_shear_modulus": 2.17, "young_moduli_along_x_y_z_GPa": [102, 119, 127], "linear_compressibilities_along_x_y_z_per_TPa": [4.5, 3.13, 1.41], "longitudinal_sound_speed_km_per_s": 7.56, "transverse_sound_speed_km_per_s": 4.04, "mean_sound_speed_km_per_s": 4.51, "debye_temperature_K": 599, "minimum_lattice_thermal_conductivity_W_per_m_K": 1.7}, "structure": {"cell": {"a": 6.391, "b": 8.445, "c": 4.736, "beta": 103.15}, "sites": [["Mg", "4b", 0, 0.1893, 0], ["V", "2a", 0.2606, 0, 0.5975], ["P", "2a", 0.7276, 0, 0.4051], ["O", "2a", 0.1166, 0, 0.2489], ["O", "2a", 0.5243, 0, 0.5332], ["O", "2a", 0.9124, 0, 0.6813], ["O", "4b", 0.227, 0.3504, 0.2229], ["O", "4b", 0.2613, 0.169, 0.7904]], "relaxed_in": "r²SCAN", "starting_structure": "a calculated one from the Open Quantum Materials Database"}, "ground_state": {"method": "r²SCAN", "program": "dft", "energy_above_hull_meV_per_atom": 8, "magnetic_order": "none"}, "run_times": {"this_property": ["r²SCAN relaxation in a fixed cell for the elastic constants, 9 runs (11 atoms, 144 k-points): from 9 s (2 steps) to 20 s (6 steps) on 16 vCPUs (AMD EPYC), summing to 2.2 min."]}}